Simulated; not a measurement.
{"formula": "TlNiPuCl6", "space_group": "P-31c", "property": "altermagnetism and spin splitting", "method": {"name": "r²SCAN+U (U = 2.4 eV on Ni and 1 eV on Pu)", "program": "dft", "known_error": "Its classing of a given order agreed with a second analysis for all 137 antiferromagnets in our tests, so it is as sure as the calculated order and structure."}, "notes": ["These values belong to the calculated collinear order, which may well not be the real one, and another order would have others.", "The values leave out spin–orbit coupling.", "The remaining notes are on the crystal's structure and ground state.", "The moments on plutonium are the spins alone, without the orbital moment, which opposes the spin and is usually as large or larger. The real moments on plutonium, and their order, may be quite different, or they may vanish. With five 5f electrons plutonium's real moment is about 1 μB at most, and with six it is zero, so a larger spin here doesn't mean a larger real moment.", "In our tests on five chlorides and bromides, the gap in r²SCAN with a U was up to 1.5 eV too narrow.", "With spin–orbit coupling a gap in r²SCAN+U is usually too narrow, so it needn't be nearer the real one than the gap without.", "r²SCAN+U can choose the wrong magnetic order, or give one to a crystal that really has none."], "caution": "The crystal's structure or ground state is in some doubt; see the notes after the results.", "values": {"is_altermagnet": false, "largest_spin_moment_within_a_sphere_μB": 4.72}, "structure": {"cell": {"a": 6.763, "c": 13.82}, "sites": [["Tl", "2b", 0, 0, 0], ["Ni", "2c", "1/3", "2/3", 0.25], ["Pu", "2d", "2/3", "1/3", 0.25], ["Cl", "12i", 0.0337, 0.3832, 0.1465]], "relaxed_in": "r²SCAN+U (U = 2.4 eV on Ni and 1 eV on Pu)", "starting_structure": "a calculated one from the Alexandria database"}, "ground_state": {"method": "r²SCAN+U", "program": "dft", "energy_above_hull_meV_per_atom": 56, "magnetic_order": "antiferromagnetic", "kind_of_order_is_decided_in_this_method": false}, "notes_on_the_results": {"notes": ["In the calculated order, spins are opposed in all of the Ni–Pu pairs at 3.90 Å. The real crystal's pattern can be another.", "It isn't an altermagnet, since an inversion takes one spin's atoms to the other's, which makes the two spins' bands the same at every k-point. None of the orders that were searched is one.", "The remaining notes are on the crystal's structure and ground state.", "The magnetic order is undecided, since the lowest states are too close to rank with confidence.", "An order of the f orbitals shifts atoms by up to 0.02 Å, which is averaged out in the structure that is given."]}}